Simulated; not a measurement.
{"material": "amorphous Sb₅Se₄₈Te₄₇", "nominal_atomic_percent": {"Sb": 5.0, "Se": 48.0, "Te": 47.0}, "how_its_cells_were_made": "A learned potential (a NEP) cooled 6 melts of about 99 atoms (starting temperature 1200 K) at 0.7 K/ps, under 0.3 GPa, and another, PET-MAD, annealed them. VASP, in r²SCAN+rVV10 without spin, then relaxed each glass's atoms and volume at 0 K. The melts were cooled under a load, which was chosen to bring six trial glasses near their measured densities. So fast a quench leaves more disorder than a real glass has, and the composition may really crystallise or unmix.", "cell": "Number 3 of 6. One cell's values scatter about the glass's.", "atoms_in_the_cell": {"Sb": 4, "Se": 47, "Te": 46}, "structure": {"method": "A learned potential's quench, last relaxed in r²SCAN+rVV10 by our DFT code.", "cubic_cell_side_angstrom": 14.885, "positions_angstrom": {"Sb": [[7.37, 5.99, 2.09], [3.65, 8.32, 6.53], [7.27, 7.3, 5.44], [7.33, 0.02, 0.04]], "Se": [[0.06, 5.87, 12.4], [3.29, 13.41, 3.26], [12.65, 11.96, 1.45], [0.63, 3.56, 0.87], [6.3, 5.15, 14.82], [14.8, 11.01, 9.86], [3.79, 2.63, 7.09], [8.08, 1.84, 5.54], [12.71, 2.57, 14.76], [6.56, 2.22, 1.92], [11.41, 2.12, 3.44], [3.46, 6.19, 1.05], [7.11, 2.53, 9.65], [6.7, 5.51, 7.21], [1.02, 10.91, 0.78], [5.69, 3.93, 10.9], [4.33, 9.7, 14.84], [14.13, 2.8, 10.31], [3.86, 13.22, 0.97], [7.16, 8.66, 1.91], [3.85, 10.92, 5.99], [9.02, 14.73, 8.48], [6.2, 9.81, 11.3], [1.24, 7.59, 8.92], [5.37, 1.19, 13.72], [0.57, 9.78, 13.63], [7.2, 9.53, 6.87], [10.65, 0.23, 2.19], [13.47, 12.4, 11.33], [7.34, 12.61, 13.58], [5.53, 14.47, 7.17], [6.81, 13.34, 2.04], [0.51, 11.59, 6.22], [1.69, 13.06, 0.04], [12.77, 14.65, 7.91], [2.52, 3.07, 12.5], [12.63, 7.68, 0.01], [9.39, 4.3, 12.61], [10.53, 12.56, 0.49], [10.48, 11.42, 6.06], [13.69, 11.29, 7.79], [9.77, 6.2, 1.17], [13.0, 8.66, 5.68], [7.58, 13.34, 7.12], [4.88, 7.39, 4.46], [10.77, 1.22, 11.01], [2.63, 2.76, 3.47]], "Te": [[3.35, 7.65, 13.75], [11.15, 12.44, 10.2], [9.24, 11.49, 3.82], [6.12, 0.52, 3.64], [14.08, 0.45, 0.3], [6.53, 11.02, 4.92], [12.84, 9.79, 13.43], [8.41, 1.66, 11.72], [12.5, 5.79, 13.09], [2.25, 4.65, 7.44], [12.78, 13.19, 3.66], [4.57, 14.58, 11.53], [12.97, 8.25, 3.17], [9.73, 8.79, 2.45], [8.85, 5.93, 8.57], [14.63, 8.07, 11.02], [11.92, 4.11, 10.3], [1.35, 14.02, 5.96], [6.78, 9.39, 13.95], [14.5, 0.45, 2.99], [1.79, 0.74, 11.78], [10.92, 5.46, 6.66], [4.78, 3.13, 4.78], [4.18, 13.11, 8.92], [12.35, 6.45, 8.86], [8.15, 6.41, 13.32], [2.91, 2.69, 0.11], [12.63, 5.43, 3.01], [10.58, 8.86, 6.45], [9.2, 3.39, 4.0], [1.34, 8.2, 4.95], [7.42, 13.58, 11.25], [0.99, 6.09, 1.55], [3.45, 6.75, 10.03], [10.65, 0.65, 6.64], [2.7, 10.88, 3.64], [1.81, 14.78, 8.65], [6.49, 6.4, 10.88], [14.14, 4.68, 5.19], [3.73, 9.4, 11.08], [10.33, 1.58, 14.8], [14.26, 1.81, 7.96], [9.78, 9.19, 12.69], [1.86, 5.32, 4.36], [10.36, 9.81, 10.07], [10.88, 14.11, 13.26]]}}, "density": {"method": "The volume that VASP's r²SCAN+rVV10 gave after the learned potential's quench.", "known_error": "It was about 4% under the measured density in 32 chalcogenide glasses and films.", "g_per_cm3": 5.07}, "thermal_conductivity": {"method": "Calculated by the harmonic theory of Allen and Feldman, in r²SCAN+rVV10 without spin, by our plane-wave PAW DFT code. That relaxed the cell's atoms again at its volume, to 0.003 eV/Å, and found its force constants by perturbation theory, at 300 eV and Γ. They were interpolated to 4×4×4 wavevectors. The long-ranged forces of the Born charges are left out in this cell, and the levels there are smeared by 0.05 eV. A mode's diffusivity sums its couplings to the others by the heat flux, and we gave that sum's delta function a Gaussian's standard deviation of 0.3 meV, which is four spacings of the lower half of the modes. The modes have Bose–Einstein statistics, and the structure is frozen at every temperature. Anharmonicity, the long free paths of sound waves, any electrons' heat and a film's interfaces are left out.", "known_error": "It usually reads low, and it failed its check on changes. For about 35 chalcogenide glasses and films at room temperature, it gave a median of about 0.75 of the measured value, and 0.6 to 1.15 for eight in ten. Most bulk selenides read about 0.7, as did Ge₂Sb₂Te₅, the best-measured film, while one laboratory's films and two Te-rich glasses mostly read high. It followed the changes among bulk Ge–Ga–Se glasses, but among like tellurides it did worse than assuming none. Other temperatures are unchecked, and many such glasses soften or crystallise below 600 K.", "cautions": ["Some of these results are doubtful; see the notes after them."], "at_300_k_w_per_m_k": 0.14, "along_x_y_and_z_at_300_k_w_per_m_k": [0.149, 0.136, 0.134], "by_temperature_w_per_m_k": {"100 K": 0.132, "150 K": 0.137, "200 K": 0.138, "250 K": 0.139, "300 K": 0.14, "400 K": 0.14, "500 K": 0.14, "600 K": 0.14}, "notes_on_the_results": {"cautions": ["In this cell, some interpolated modes away from Γ are imaginary, and are left out.", "In this cell, halving or doubling the Gaussian changes the value at 300 K by 21%.", "In this cell, halving or doubling the Gaussian changes the value at 100 K by 22%.", "Its response to a field was very uneven, or off by over 10% by the program's estimate, so it was run again without the field."]}}, "run_times": ["r²SCAN+rVV10 relaxation, perturbation theory with a field and Allen–Feldman sums in our DFT code (97 atoms): 873 s on 16 vCPUs (AMD EPYC).", "r²SCAN+rVV10 relaxation, perturbation theory and Allen–Feldman sums in our DFT code (97 atoms): 1,018 s on 16 vCPUs (AMD EPYC)."]}